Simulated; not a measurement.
{"formula": "NiRuIr6", "space_group": "P4/mmm", "property": "Bader charges", "method": {"name": "r²SCAN, with Bader's analysis of the density", "program": "our DFT code", "known_error": "In our tests on over 100 crystals, our DFT code's and VASP's mean charges of an element differed by 0.01 e in the median, and by about 0.3 e at most, in perchlorates, where our DFT code's match a calculation with all the electrons."}, "notes": ["Sites are numbered by element in the order of the structure's list, and are given only where an element's atoms differ by 0.05 e or more.", "A Bader charge is not an oxidation state: in a salt it's usually smaller, and in an alloy it also counts how the atoms share the space.", "Our own script averages the atoms' charges, and gives any maximum of the density on a bond between two like atoms of a non-metal or metalloid to those atoms.", "Electrons between the atoms, as in an electride, count as an atom's unless the density has a maximum there.", "The values leave out spin–orbit coupling.", "The remaining notes are on the crystal's structure and ground state.", "r²SCAN can give a metal moments that are too large, or that the real one lacks, and can choose the wrong order."], "structure": {"cell": {"a": 3.8, "c": 7.616}, "sites": [["Ni", "1a", 0, 0, 0], ["Ru", "1b", 0, 0, 0.5], ["Ir", "1c", 0.5, 0.5, 0], ["Ir", "1d", 0.5, 0.5, 0.5], ["Ir", "4i", 0, 0.5, 0.2505]], "relaxed_in": "r²SCAN", "starting_structure": "a calculated one from the Alexandria database"}, "values": {"mean_charges_e": {"Ni": 0.39, "Ru": 0.43, "Ir": -0.14}, "charges_of_unlike_sites_e": {"Ir1": -0.17, "Ir2": -0.11, "Ir3": -0.13}, "mean_basin_volumes_Å3": {"Ni": 9.6, "Ru": 12.2, "Ir": 14.7}}, "ground_state": {"method": "r²SCAN", "program": "our DFT code", "energy_above_hull_meV_per_atom": 31, "magnetic_order": "antiferromagnetic"}, "run_times": {"this_property": ["Our DFT code, r²SCAN single point with Bader charges (32 atoms, 200 k-points, spin-polarised): 2.2 min on 16 vCPUs (AMD EPYC)."]}}